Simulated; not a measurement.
{"formula": "Mg2NiF6", "space_group": "P4_2/mnm", "property": "band gap and magnetic moments under pressure", "method": {"name": "r²SCAN+U (U = 2.4 eV on Ni), from cells of slightly less and more volume with the shape and atoms relaxed, at 0 K", "program": "dft", "known_error": "In our tests of r²SCAN on nine mostly stiff crystals without moments, the gap's dE/d ln V was on average 1.0 eV from the measured one and its dE/dP 7 meV per GPa, though a soft crystal's error per GPa can be many times that, and those tests say nothing of a magnet's slopes."}, "notes": ["The remaining notes are on the crystal's structure and ground state.", "In our tests on five chlorides and bromides, the gap in r²SCAN with a U was up to 1.5 eV too narrow. We have tested no fluoride, whose gap may be several eV too narrow.", "r²SCAN+U can choose the wrong magnetic order, or give one to a crystal that really has none."], "caution": "Some of these results are doubtful; see the notes after them.", "structure": {"cell": {"a": 4.638, "c": 9.166}, "sites": [["Mg", "4e", 0, 0, 0.3331], ["Ni", "2a", 0, 0, 0], ["F", "4f", 0.3051, 0.3051, 0], ["F", "8j", 0.3019, 0.3019, 0.3315]], "relaxed_in": "r²SCAN+U (U = 2.4 eV on Ni)", "starting_structure": "a calculated one from the Alexandria database"}, "values": {"gap_slope_with_pressure_meV_per_GPa": 5.7, "gap_slope_with_log_volume_eV": -0.64, "least_direct_gap_slope_with_log_volume_eV": -0.69, "log_moment_slope_with_log_volume": -0.01, "hydrostatic_bulk_modulus_GPa": 111}, "ground_state": {"method": "r²SCAN+U", "program": "dft", "energy_above_hull_meV_per_atom": 2, "band_gap_eV": 5.53, "magnetic_order": "antiferromagnetic"}, "notes_on_the_results": {"notes": ["With 2% less and more volume (steps of 0.02 in ln V), and the shape and atoms relaxed, in the same magnetic order, the pressure changes by +2.31 and −2.11 GPa, which is a bulk modulus of 111 GPa. Each 1% of volume changes a by 0.37% and c by 0.26%.", "The r²SCAN+U gap changes by +13 meV when squeezed and by −13 meV when stretched, so dE/d ln V is −0.64 eV and dE/dP is 5.7 meV per GPa.", "The least direct gap changes by +14 meV when squeezed and by −14 meV when stretched, so its dE/d ln V is −0.69 eV and its dE/dP is 6.2 meV per GPa.", "The integral of the spin density's size, which is 0.23 μB per atom, changes by +0.02% when squeezed and by −0.02% when stretched, so d ln m/d ln V is −0.01.", "A slope of under 1 eV in the volume is within the method's error, so even its sign is unsure."]}, "run_times": {"this_property": ["r²SCAN+U relaxation in a fixed cell, 6 runs (36 atoms, 108 k-points, spin-polarised): from 50 s (1 step) to 93 s (3 steps) on 16 vCPUs (AMD EPYC), summing to 6.9 min.", "r²SCAN+U single point with band energies, 3 runs (36 atoms, 108 k-points, spin-polarised): from 61 s (bands at 42 k-points) to 87 s (bands at 55 k-points) on 16 vCPUs (AMD EPYC), summing to 3.5 min.", "Together these used 2.8 vCPU-hours."]}}